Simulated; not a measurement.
{"formula": "Sc4ZnC2Bi", "space_group": "P-6m2", "property": "orbital make-up of the electronic states", "method": {"name": "r²SCAN, with Löwdin's projections of the states", "program": "our DFT code", "known_error": "In our tests on 61 crystals, our DFT code and VASP agreed within 0.05 eV on a centre and 1 point on a share nine times in ten, but another choice of orbitals often changes a share by 10 to 60% of itself, and typically moves a centre by 0.1 eV, or by 0.3 for an early metal's d and 0.7 for a metal's p."}, "notes": ["Our DFT code projects the states on free atoms' orbitals, made orthogonal by Löwdin's method, and our own script averages over energy, so counts and shares are approximate.", "A shell's centre is the mean energy of the middle 80% of its filled states, over all its element's atoms, and its marks are the means around their 10% and 90% points. Its count includes its share of the bonds, so a formally empty shell has one too.", "In our tests against measurement (in arXiv:1505.05245 and arXiv:2007.11150), r²SCAN put the d states of Zn and Cd 1.6 to 3.2 eV too high.", "Energies are from the Fermi level, and states are counted down to −17 eV. A shell may have gaps between its marks, so its centre is a mean and needn't be a level. Weight in a distant band can pull a mark far out, and the centre too.", "Densities of states are of both spins, and are converged to about 5%, except beside narrow peaks and in dips. Those at the Fermi level are averaged over about 0.1 eV, so beside a steep edge they take in its tail.", "The rest of the states lies in shells that aren't named, such as most elements' outer s, or in no orbital, as between the atoms. Most metals' empty p shells aren't projected on, so their neighbours' counts and shares take in part of that weight.", "The d shell of Sc is wide enough to take in part of the neighbours' states, so its weight in the filled states and at the Fermi level can be too high.", "These states are calculated without spin–orbit coupling, which would split Bi 6p.", "The remaining notes are on the crystal's structure and ground state.", "r²SCAN can give a metal moments that are too large, or that the real one lacks, and can choose the wrong order."], "caution": "The crystal's structure or ground state is in some doubt; see the notes after the results.", "values": {"filled_shells": {"Sc 3d": {"electrons_per_atom": 1.8, "centre_eV": null, "lower_mark_eV": null, "upper_mark_eV": -0.5}, "Zn 3d": {"electrons_per_atom": 10.0, "centre_eV": -7.25, "lower_mark_eV": -7.4, "upper_mark_eV": -7.1}, "C 2p": {"electrons_per_atom": 3.5, "centre_eV": -2.36, "lower_mark_eV": -3.6, "upper_mark_eV": -1.7}, "Bi 6s": {"electrons_per_atom": 1.8, "centre_eV": -11.49, "lower_mark_eV": -13.2, "upper_mark_eV": -7.5}, "Bi 6p": {"electrons_per_atom": 3.6, "centre_eV": -3.28, "lower_mark_eV": null, "upper_mark_eV": -1.1}}, "states_at_the_fermi_level_per_eV_per_atom": 0.43, "mean_states_per_eV_per_atom_in_ranges_from_the_fermi_level": {"−1.5 to 0 eV": 0.27, "−0.3 to 0 eV": 0.3, "0 to 0.3 eV": 0.61, "0 to 1.5 eV": 0.54}, "shares_at_the_fermi_level_percent": {"Sc 3d": 73, "Bi 6p": 8, "C 2p": 2, "the rest": 17}, "states_at_the_fermi_level_per_eV_per_atom_of_its_element": {"Sc 3d": 0.62, "Zn 3d": 0.008, "C 2p": 0.035, "Bi 6s": 0.014, "Bi 6p": 0.26}}, "structure": {"cell": {"a": 3.403, "c": 14.304}, "sites": [["Sc", "2g", 0, 0, 0.3242], ["Sc", "2h", "1/3", "2/3", 0.157], ["Zn", "1a", 0, 0, 0], ["C", "2i", "2/3", "1/3", 0.2437], ["Bi", "1d", "1/3", "2/3", 0.5]], "relaxed_in": "r²SCAN", "starting_structure": "a calculated one from the Open Quantum Materials Database"}, "ground_state": {"method": "r²SCAN", "program": "our DFT code", "energy_above_hull_meV_per_atom": 80, "magnetic_order": "antiferromagnetic", "kind_of_order_is_decided_in_this_method": false}, "notes_on_the_results": {"notes": ["Part of Sc 3d lies far down, among the s bands, which pull its lower mark down to −7.2 eV, and can pull its centre too, which comes out at −2.33 eV, so neither is given as a value.", "Part of Bi 6p lies far down, among the s bands, which pull its lower mark down to −6.1 eV, so that isn't given as a value.", "Within 1.5 eV of the Fermi level the density of states, per eV and atom and averaged over about 0.1 eV, is highest (0.68) at +0.25 eV. Within 1.5 eV of the Fermi level it is lowest (0.096) at −1.45 eV.", "The remaining notes are on the crystal's structure and ground state.", "The magnetic order is undecided, since the lowest states are too close to rank with confidence."]}, "run_times": {"this_property": ["Our DFT code, r²SCAN single point with density of states (16 atoms, 432 k-points, 1,452-point k-mesh for the density of states, spin-polarised): 79 s on 16 vCPUs (AMD EPYC)."]}}